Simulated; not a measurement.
{"formula": "Ba2Au7Zn", "space_group": "P-4m2", "property": "orbital make-up of the electronic states", "method": {"name": "r²SCAN, with Löwdin's projections of the states", "program": "our DFT code", "known_error": "In our tests on 61 crystals, our DFT code and VASP agreed within 0.05 eV on a centre and 1 point on a share nine times in ten, but another choice of orbitals often changes a share by 10 to 60% of itself, and typically moves a centre by 0.1 eV, or by 0.3 for an early metal's d and 0.7 for a metal's p."}, "notes": ["Our DFT code projects the states on free atoms' orbitals, made orthogonal by Löwdin's method, and our own script averages over energy, so counts and shares are approximate.", "A shell's centre is the mean energy of the middle 80% of its filled states, over all its element's atoms, and its marks are the means around their 10% and 90% points. Its count includes its share of the bonds, so a formally empty shell has one too.", "In our tests against measurement (in arXiv:1505.05245 and arXiv:2007.11150), r²SCAN put the d states of Zn and Cd 1.6 to 3.2 eV too high.", "Energies are from the Fermi level, and states are counted down to −12 eV, or −17 for Ba 5p and Zn 3d. A shell may have gaps between its marks, so its centre is a mean and needn't be a level. Weight in a distant band can pull a mark far out, and the centre too.", "Densities of states are of both spins, and are converged to about 5%, except beside narrow peaks and in dips. Those at the Fermi level are averaged over about 0.1 eV, so beside a steep edge they take in its tail.", "The empty d shell of Ba is projected on for the shares, and not for the counts.", "The d shell of Ba is wide enough to take in part of the neighbours' states, so its weight at the Fermi level can be too high.", "These states are calculated without spin–orbit coupling, which would split Au 5d and Ba 5p."], "caution": "Some of these results are doubtful; see the notes after them.", "structure": {"cell": {"a": 4.664, "c": 11.134}, "sites": [["Ba", "2g", 0, 0.5, 0.244], ["Au", "1a", 0, 0, 0], ["Au", "1b", 0.5, 0.5, 0], ["Au", "1c", 0.5, 0.5, 0.5], ["Au", "2g", 0, 0.5, 0.6219], ["Au", "2g", 0, 0.5, 0.8621], ["Zn", "1d", 0, 0, 0.5]], "relaxed_in": "r²SCAN", "starting_structure": "a calculated one from the Alexandria database"}, "values": {"filled_shells": {"Ba 5p": {"electrons_per_atom": 6.0, "centre_eV": -13.8, "lower_mark_eV": -13.9, "upper_mark_eV": -13.7}, "Au 5d": {"electrons_per_atom": 9.8, "centre_eV": -4.33, "lower_mark_eV": -5.7, "upper_mark_eV": -2.6}, "Zn 3d": {"electrons_per_atom": 10.0, "centre_eV": -7.52, "lower_mark_eV": -7.6, "upper_mark_eV": -7.1}}, "states_at_the_fermi_level_per_eV_per_atom": 0.32, "mean_states_per_eV_per_atom_in_ranges_from_the_fermi_level": {"−1.5 to 0 eV": 0.29, "−0.3 to 0 eV": 0.26, "0 to 0.3 eV": 0.39, "0 to 1.5 eV": 0.46}, "shares_at_the_fermi_level_percent": {"Ba 5d": 27, "Au 5d": 14, "the rest": 60}, "states_at_the_fermi_level_per_eV_per_atom_of_its_element": {"Ba 5d": 0.42, "Au 5d": 0.062, "Zn 3d": 0.004}}, "ground_state": {"method": "r²SCAN", "program": "our DFT code", "energy_above_hull_meV_per_atom": 71, "magnetic_order": "none"}, "notes_on_the_results": {"notes": ["Within 1.5 eV of the Fermi level the density of states, per eV and atom and averaged over about 0.1 eV, is highest (0.64) at +1.45 eV. Within 1.5 eV of the Fermi level it is lowest (0.20) at −0.50 eV.", "The rest of the states lies in shells that aren't named, such as most elements' outer s, or in no orbital, as between the atoms. At the Fermi level it is so large that the named shells are a poor description. Most metals' empty p shells aren't projected on, so their neighbours' counts and shares take in part of that weight."]}, "run_times": {"this_property": ["Our DFT code, r²SCAN single point with density of states, 2 runs (10 atoms, 256 k-points, 1,176-point k-mesh for the density of states): 35 to 37 s each on 16 vCPUs (AMD EPYC).", "Of these, the runs added for the analysis of the shells (methods run: r²SCAN) used 9.3 vCPU-minutes.", "Of these, the runs added for the analysis of the Fermi level (methods run: r²SCAN) used 9.9 vCPU-minutes.", "A calculation may also rest on runs that weren't added for it."]}}